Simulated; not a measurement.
{"fragment": "H2O", "formula": "H2O", "covered_by": "SiCl*, 6 in the cell, or 5.4 a nm²", "face": "CoSi₂(111)", "about": "Part of a network of reactions for the thermal atomic layer deposition of CoSi2 on itself. The slab was cut from the crystal at rev-vdW-DF2's lattice (a = 5.349 Å), and is 10.7 Å thick, with its lowest 50% of atoms held and Si outermost. In rev-vdW-DF2 it had the lowest surface energy of 18 endings of 9 low-index faces that aren't polar, each in its smallest cell, at chemical potentials midway between those of the film's equilibria with its two neighbouring solids. In rev-vdW-DF2's tests of this slab with Cl, CO and an adatom, a finer k-mesh than the energies' moved an energy of adsorption by up to 0.02 eV (1.6%), a wider cell (where the site was the same) by 0.01 eV (1.2%), and more held layers by 0.09 eV (7.5%), where the percentages are of those energies' mean size.", "method": "Plane-wave PAW DFT in our DFT code. rev-vdW-DF2 made the structures and vibrations, from starts that learned potentials proposed, and r²SCAN+rVV10, optB88-vdW and RPBE are single points on those structures. optB88-vdW is close kin to rev-vdW-DF2, so their agreement shows little. RPBE has no dispersion, so it binds large fragments too weakly, to the slab and to each other. A star marks what is adsorbed. Energies are electronic, with no zero-point energy unless they say so. PET-MAD ran with D3 dispersion. The slab is Co36Si72, with its lowest 54 atoms held, in a cell of 1.12 nm² by 27.5 Å, with a dipole correction. Its k-mesh is 2×2 shifted for structures and 3×3 shifted for energies, which are extrapolated from a Gaussian smearing of 0.2 eV. Each energy had a search for lower electronic states. rev-vdW-DF2's also tested for a magnet, and the other methods have spin only where it found one. In a bond or a structure the slab's atoms are marked (s) and the layer's (l), and z is from the slab's highest atom under the layer alone. Atoms count as bonded within 1.22 times the sum of their covalent radii plus 0.1 Å, and hollows of different stacking aren't told apart. Wavenumbers are with the slab held still, so by the reduced mass the stretch of a bond to one of its atoms is too low, by up to about half where that atom is much the lighter. The layer is held still too, so the stretch of a heavy atom's bond to one of its light atoms can be several times too low. The layer's copies are spectators, and whatever the equation names is added to them. Every structure has that same count, which stay whole on the slab but are arranged anew, and its energy is taken against the layer alone, as its own search arranged it, which needn't be the lowest way. What is added can squeeze the spectators into the rest of a small cell, which can cost more than on a wide face at this coverage. Only a metal atom that is added, bare or in a complex, may bond to spectators, and not if one of its ligands is their like. Any other bond to one counts as another species, and so as another step. Whether such a layer would form, or last at a process's temperature, isn't tested here.", "the_layer_alone_in_rev-vdW-DF2": {"copies_by_their_bonds": {"Si to 1 Co and 2 Si": 6}, "contacts_of_bonding_length_between_copies": {"Si–Si": 6}}, "known_errors": ["Against 9 binding energies of H, O and small molecules on Ru, Rh and Ir, derived from measurements, the mean absolute error was 0.33 eV (29% of the mean size) in rev-vdW-DF2, 0.49 (43%) in r²SCAN+rVV10, 0.33 (29%) in optB88-vdW and 0.29 (25%) in RPBE. In rev-vdW-DF2, all of them were too strong. RPBE's error is mostly that of NH₃ and two alkanes, which it binds too weakly or not at all. In rev-vdW-DF2, 7 differences between them of over 0.2 eV (0.61 on average) were 25% off, and 100% had the right sign. So rev-vdW-DF2 missed our pass mark (0.2 eV and 25%, with differences under 50% off and 85% right in sign). Trends between faces are barely tested. No measured case had a halogen, a precursor or a large ligand, or was on Mo or a compound.", "That check is of clean faces. Among spectators only two values were checked, water's binding among O on Ru and CO's barrier to burning among O on Rh (with 0.44 of a layer, against the measured 0.5), and the mean absolute error was 0.18 eV (20% of the mean size) in rev-vdW-DF2, 0.33 (37%) in r²SCAN+rVV10, 0.18 (21%) in optB88-vdW and 0.27 (30%) in RPBE. These are too few for a pass.", "A lower arrangement may exist. A fragment that is no step's reactant has seldom had such a start.", "Of 161 random states and tops on covered faces, a search twice as long from another seed found one lower by over 0.1 eV for 29 (18%), by 1.12 eV at most, and only a higher one for 25. It found one for 1 of the 2 that had none.", "In 14 random cases with no spin in the narrower cells, VASP's r²SCAN+rVV10 gave the saddles' heights over their two ends within 0.008 eV of this program's on average (1.0% of their mean size), and 0.04 eV at worst."], "search": "The learned potential PET-MAD relaxed 65 starts, and then 32 changes to the lowest. Some were set aside, as a spectator broke up (1 start); a spectator rose out of contact with the slab (1 start). Another learned potential relaxed the lowest again. DFT relaxed 4 of the proposed structures.", "reaction": "H2O(g) → H2O*", "its_energy_eV": {"covered": {"rev-vdW-DF2": -0.48, "r²SCAN+rVV10": -0.55, "optB88-vdW": -0.48, "RPBE": -0.03, "range": "0.52 eV, 135% of their mean size (0.07 eV without RPBE)", "signs": "too near zero to tell"}, "clean": {"rev-vdW-DF2": -0.34, "r²SCAN+rVV10": -0.46, "optB88-vdW": -0.32, "RPBE": -0.02}}, "rise_from_the_clean_face_eV": {"rev-vdW-DF2": -0.14, "r²SCAN+rVV10": -0.09, "optB88-vdW": -0.16, "RPBE": 0.0, "range": "0.16 eV, of values near zero (0.07 eV without RPBE)", "signs": "too near zero to tell"}, "in_rev-vdW-DF2": {"bonded": "O to 1 Si", "bonded_on_the_clean_face": "O to 1 Si", "bonds_to_the_slab_Å": {"O1–Si(s)": [2.01]}, "own_bonds_Å": {"O1–H2": 1.0, "O1–H3": 0.99}, "bader_charge_e": -0.06, "bader_charges_e": {"O1": -1.24, "H2": 0.59, "H3": 0.58}, "work_function_eV": {"the_layer_alone": 4.97, "with_it": 4.71}, "wavenumbers_cm-1": "103 177 249 313 610 753 1503 3242 3433", "to_the_nearest_spectators_Å": ["H2–Cl(l) 2.12", "H3–Si(l) 4.17", "H3–Cl(l) 4.36"], "structure_Å": "O1 0.00 0.00 1.96; H2 -0.63 0.44 2.60; H3 -0.17 -0.97 1.96; Si(s) -0.21 0.47 0.02; Cl(l) -2.16 1.64 3.44; Si(l) -4.06 -2.40 1.47; Cl(l) 1.59 -4.72 3.33"}, "run_times": ["a search for a fragment's layers with the learned potential PET-MAD (144 atoms): 2,757 s on 16 vCPUs (AMD EPYC).", "anneals by molecular dynamics, and relaxations with a learned potential, and not DFT (120 atoms): 123 s on one shared H100.", "relaxations with a learned potential, and not DFT, 2 runs (120 to 123 atoms): 1 to 3 s each on one shared H100.", "rev-vdW-DF2 relaxation of a slab in our DFT code, 7 runs (120 to 123 atoms): 65 to 286 s each on 16 vCPUs (AMD EPYC, Intel Xeon).", "rev-vdW-DF2 single point on a slab in our DFT code, with a search for lower electronic states, 3 runs (120 to 123 atoms): 75 to 396 s each on 16 vCPUs (AMD EPYC, Intel Xeon).", "a search for a fragment's poses with the learned potential PET-MAD (111 atoms): 383 s on 16 vCPUs (AMD EPYC).", "a search for a fragment's poses among spectators with the learned potential PET-MAD (123 atoms): 393 s on 16 vCPUs (AMD EPYC).", "r²SCAN+rVV10 single point on a slab in our DFT code, with a search for lower electronic states, 2 runs (120 to 123 atoms): 157 to 163 s each on 16 vCPUs (AMD EPYC).", "optB88-vdW single point on a slab in our DFT code, with a search for lower electronic states, 2 runs (120 to 123 atoms): 83 to 217 s each on 16 vCPUs (AMD EPYC, Intel Xeon).", "RPBE single point on a slab in our DFT code, with a search for lower electronic states, 2 runs (120 to 123 atoms): 60 to 101 s each on 16 vCPUs (AMD EPYC, Intel Xeon).", "rev-vdW-DF2 force constants of an adsorbate by finite differences in our DFT code (123 atoms): 405 s on 16 vCPUs (Intel Xeon)."]}